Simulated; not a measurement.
{"step": "CH3CH(CH3)OH* → CH3C(CH3)OH* + H*", "face": "W(110)", "about": "Part of a network of reactions for the thermal atomic layer deposition of W on itself. The slab was cut from the crystal at rev-vdW-DF2's lattice (a = 3.172 Å), and is 6.7 Å thick, with its lowest 50% of atoms held. In rev-vdW-DF2's tests of this slab with Cl, CO and an adatom, a finer k-mesh than the energies' moved an energy of adsorption by up to 0.04 eV (2.1%), a wider cell (where the site was the same) by 0.010 eV (0.5%), and more held layers by 0.02 eV (0.8%), where the percentages are of those energies' mean size.", "method": "Plane-wave PAW DFT in our DFT code. rev-vdW-DF2 made the structures and vibrations, from starts that learned potentials proposed, and r²SCAN+rVV10, optB88-vdW and RPBE are single points on those structures. optB88-vdW is close kin to rev-vdW-DF2, so their agreement shows little, and RPBE has no dispersion, so it binds large fragments too weakly. A star marks what is adsorbed. Each fragment is alone in its cell on a clean face, where a film that grows is crowded and rough. Energies are electronic, with no zero-point energy unless they say so. The slab is W64, with its lowest 32 atoms held, in a cell of 1.14 nm² by 25 Å, with a dipole correction. Its k-mesh is 3×3 for structures and 3×3 for energies, which are extrapolated from a Gaussian smearing of 0.2 eV. Each energy had a search for lower electronic states. rev-vdW-DF2's also tested for a magnet, and the other methods have spin only where it found one. Wavenumbers are with the slab held still, so by the reduced mass the stretch of a bond to one of its atoms is too low, by up to about half where that atom is much the lighter. Reactants and products are each at their lowest found, and apart, from runs that aren't among those timed here. Free molecules and solids were relaxed in rev-vdW-DF2 too, in cells and meshes of their own, and each method has one cutoff for them and the slab. Atoms count as bonded within 1.22 times the sum of their covalent radii plus 0.1 Å, and hollows of different stacking aren't told apart.", "search": "The learned potential PET-MAD began 18 scans and 40 guesses with the bonds half made, and refined the lowest, which it also tried at 24 other places. Another learned potential climbed from 32 copies of the lowest tops. DFT tried 3 of the lowest paths, and a lower one may exist. Moves between sites and conformers are taken to be faster than the step. One calculator jumped between all these structures, which is the likely cause of any warning on its trajectory's energy.", "known_errors": ["Against 15 barriers of small molecules on Ru, Rh, Ir and NiAl, derived from measurements (three are those of functionals that match molecular beams, one of them RPBE), the mean absolute error was 0.41 eV (46% of the mean size) in rev-vdW-DF2, 0.50 (55%) in r²SCAN+rVV10, 0.35 (39%) in optB88-vdW and 0.16 (18%) in RPBE. On average rev-vdW-DF2 put the 7 from the gas 0.56 eV (77%) too low, the 5 splittings on the surface 0.29 eV (31%) too low and the 3 recombinations 0.28 eV (22%) too high. In rev-vdW-DF2, 29 differences between them of over 0.2 eV (0.87 on average) were 58% off, and 86% had the right sign. So rev-vdW-DF2 missed our pass mark (0.2 eV and 25%, with differences under 50% off and 85% right in sign). RPBE met it. Trends between faces are barely tested. No measured case had a halogen, a precursor or a large ligand, or was on Mo or a silicide.", "A random 162 steps were searched again on PET-MAD alone, about three times as hard and from another seed. In rev-vdW-DF2 its top was over 0.1 eV lower (about 14% of a typical barrier) in 24, and that much higher in 11. Only 10 of the lower ones were converged saddles that lead to the products, and those were at most 0.5 eV lower.", "As a test of the program alone, VASP made r²SCAN+rVV10 single points on the same structures for 1099 steps of smaller fragments without spin. Its barriers differed from our DFT code's by a mean 0.004 eV (0.6% of their mean size), and by at most 0.03."], "outcome": "The top is a saddle that was converged on DFT's forces, with a negative curvature along its mode. DFT relaxations from its two sides gave the structures before and after it. Those could stop at 0.05 eV/Å, so either may be a shelf and no true minimum.", "top_above_the_reactants_eV": {"rev-vdW-DF2": 0.85, "r²SCAN+rVV10": 0.83, "optB88-vdW": 0.95, "RPBE": 1.17, "range": "0.34 eV, 36% of their mean size (0.12 eV without RPBE)"}, "top_above_the_free_molecule_eV": {"rev-vdW-DF2": -0.19, "r²SCAN+rVV10": -0.38, "optB88-vdW": -0.14, "RPBE": 0.91, "range": "1.29 eV, 319% of their mean size (0.24 eV without RPBE)", "signs": "differ, but only by RPBE's"}, "reaction_energy_eV": {"rev-vdW-DF2": -0.31, "r²SCAN+rVV10": -0.45, "optB88-vdW": -0.24, "RPBE": 0.08, "range": "0.53 eV, 196% of their mean size (0.21 eV without RPBE)", "signs": "differ, but only by RPBE's"}, "rates": {"about": "By transition-state theory, at kT/h over the highest in free energy of the top and the two sides, with no tunnelling, diffusion or count of equivalent paths. Where two fragments meet, a constant is per site, and is to be multiplied by both coverages. The adsorbate's atoms vibrate harmonically on a rigid slab, with imaginary modes and those under 50 cm⁻¹ raised to that, which understates the entropy of what is loosely bound.", "°C": [200, 300, 400], "forward": {"rev-vdW-DF2_zero_point_change_to_the_top_eV": -0.18, "rev-vdW-DF2_prefactor_over_the_top_at_300_°C_per_s": "9.7e+11", "log10_rate_constant_per_s": {"rev-vdW-DF2": [4.7, 6.0, 7.0], "r²SCAN+rVV10": [5.0, 6.2, 7.1], "optB88-vdW": [3.7, 5.2, 6.3], "RPBE": [1.4, 3.3, 4.6], "range": [3.6, 2.9, 2.5], "range_without_RPBE": [1.3, 1.0, 0.8]}}, "backward": {"rev-vdW-DF2_zero_point_change_to_the_top_eV": -0.01, "rev-vdW-DF2_prefactor_over_the_top_at_300_°C_per_s": "2.0e+13", "log10_rate_constant_per_s": {"rev-vdW-DF2": [0.9, 3.1, 4.7], "r²SCAN+rVV10": [-0.3, 2.1, 3.8], "optB88-vdW": [0.7, 2.9, 4.5], "RPBE": [1.8, 3.8, 5.3], "range": [2.1, 1.7, 1.5], "range_without_RPBE": [1.2, 1.0, 0.9]}}, "from_the_gas": {"about": "Of an ideal gas that is trapped at every collision, and then either leaves or takes this step, on 15 sites a nm².", "collisions_per_site_and_s_at_10_Pa": [10000.0, 9500.0, 8700.0], "log10_chance_per_collision": {"rev-vdW-DF2": [-1.4, -1.8, -2.1], "r²SCAN+rVV10": [-0.1, -0.4, -0.7], "optB88-vdW": [-1.8, -2.2, -2.4], "RPBE": [-13.1, -11.5, -10.3], "range": [13.0, 11.1, 9.6], "range_without_RPBE": [1.7, 1.8, 1.7]}}}, "in_rev-vdW-DF2": {"apart": {"CH3CH(CH3)OH*": "O to 1 W", "CH3C(CH3)OH*": "C to 1 W; O to 1 W", "H*": "H to 3 W"}, "along_the_path": {"before": {"eV_against_the_top_on_the_structures_mesh": -0.86, "parting_C5–H6_Å": 1.11, "bonded": "O to 1 W"}, "top": {"eV_against_the_top_on_the_structures_mesh": 0.0, "parting_C5–H6_Å": 1.5, "bonded": "C to 1 W; H to 1 W; O to 1 W"}, "after": {"eV_against_the_top_on_the_structures_mesh": -1.09, "parting_C5–H6_Å": 2.53, "bonded": "C to 1 W; H to 3 W; H to 1 W; O to 1 W"}}, "at_the_top": {"bonds_to_the_slab_Å": {"C5–W(s)": [2.58], "H6–W(s)": [1.82], "O11–W(s)": [2.24]}, "own_bonds_Å": {"C1–C5": 1.52, "C5–C7": 1.52, "C5–O11": 1.48}, "bader_charge_e": -0.33, "bader_charges_e": {"C1": 0.01, "C5": 0.23, "C7": 0.04, "O11": -1.08}, "work_function_eV": {"clean": 5.02, "with_it": 4.15}, "d_band_centre_of_the_bonded_atoms_when_clean_eV": 0.0, "largest_move_of_a_slab_atom_Å": 0.09, "wavenumbers_cm-1": "1080i 59 95 102 196 227 250 264 300 381 387 448 516 560 732 885 916 975 1042 1078 1116 1248 1334 1356 1387 1410 1431 1436 1815 2861 2908 2912 2974 3014 3025 3509", "structure_Å": "C1 0.00 0.00 3.54; H2 0.27 1.01 3.17; H3 -1.08 0.00 3.75; H4 0.54 -0.20 4.48; C5 0.31 -1.08 2.51; H6 -0.34 -0.17 1.51; C7 -0.02 -2.45 3.07; H8 0.43 -3.26 2.47; H9 0.38 -2.54 4.10; H10 -1.11 -2.60 3.09; O11 1.76 -1.04 2.24; H12 2.15 -0.19 2.54; W(s) -0.46 -1.26 0.06; W(s) 2.31 -1.29 0.09"}}, "notes": ["No barrier was sought between the gas and its adsorbed state."], "run_times": ["a search for a fragment's poses with the learned potential PET-MAD (76 atoms): 701 s on 16 vCPUs (Intel Xeon).", "a search for a step's saddles with the learned potential PET-MAD (76 atoms): 1,438 s on 16 vCPUs (Intel Xeon).", "rev-vdW-DF2 search for a saddle and its ends in our DFT code, with the learned potential PET-MAD choosing the steps (76 atoms): 1,706 s on 16 vCPUs (Intel Xeon).", "rev-vdW-DF2 relaxation of a slab in our DFT code (64 atoms): 78 s on 16 vCPUs (Intel Xeon).", "rev-vdW-DF2 single point on a slab in our DFT code, with a search for lower electronic states, 3 runs (64 to 76 atoms): 122 to 375 s each on 16 vCPUs (AMD EPYC, Intel Xeon).", "r²SCAN+rVV10 single point on a slab in our DFT code, with a search for lower electronic states, 2 runs (64 to 76 atoms): 151 to 254 s each on 16 vCPUs (AMD EPYC, Intel Xeon).", "optB88-vdW single point on a slab in our DFT code, with a search for lower electronic states, 2 runs (64 to 76 atoms): 45 to 65 s each on 16 vCPUs (AMD EPYC).", "RPBE single point on a slab in our DFT code, with a search for lower electronic states, 2 runs (64 to 76 atoms): 29 to 76 s each on 16 vCPUs (AMD EPYC).", "searches for saddles and their ends with a learned potential, and not DFT (76 atoms): 17 s on one shared H100.", "rev-vdW-DF2 force constants of an adsorbate by finite differences in our DFT code, 2 runs (76 atoms): 3,143 to 4,689 s each on 16 vCPUs (Intel Xeon)."]}